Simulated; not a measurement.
{"material": "HfN on Si(110)", "family": "metallic compounds on silicon and germanium", "design": {"semiconductor": "Si", "face": "(110)", "contact": "HfN"}, "name": "HfN on Si(110)", "semiconductor": "Si", "semiconductor_face": "(110)", "contact": "HfN", "contact_structure": "rock salt", "contact_space_group": "Fm-3m", "spin": "none, so any magnetic order is left out", "terminating_element": null, "segregated_element": null, "method": "Periodic cells of alternating semiconductor and contact, each with two interfaces and its own orientation of the contact, which takes the strain. The learned potential PET-MAD chose each cell's endings and arrangement. Our DFT code then relaxed all but the semiconductor's middle in r²SCAN (PAW, 480 eV). A barrier joins r²SCAN's Fermi level to the bulk's HSE06 band edges through the electrostatic potential in that middle, with spin–orbit coupling in the valence edge. It and the interface energy are means of the cell's two interfaces. The interface energy is against the bulk semiconductor and the strained contact, whose strain energy is the learned potential's, at the chemical potentials given, which are in the middle of any range that is left free, and against the pure element for any added atoms. That with no reservoir has each cell at the potentials that favour it least, of those that the two crystals allow. A relaxation has settled once its forces are under 0.12 eV/Å and the next step promises under 0.03 eV, or once they are under 0.35 eV/Å and two steps have gained under 0.03 eV.", "check_against_measurements": {"summary": "This method failed its comparison with measurements on such contacts. Against published barriers of 12 compound contacts on Si and Ge, half of them sputtered nitrides and most with one reading, it was 0.30 eV off (root mean square). The difference between two contacts was 0.36 eV off, which is worse than the 0.26 eV of predicting none, and had the right sign in only 7 of 18 pairs that differ by 0.2 eV or more. Three of the nitrides, including the worst miss, had an amorphous layer at the interface, which the calculation lacks, but it fails without them too. SiGe and interface energies are unchecked. So these values are this method's, and aren't known to be a real contact's.", "properties": {}}, "notes": ["every interface is clean and at 0 K; the search lets the outer 3 to 4 Å of each crystal mix, which for a reactive metal can take up most or all of the contact, as that may be only 11 Å thick", "the search is short and can miss the lowest arrangement, and the barriers have no image lowering or band bending", "the k-mesh is shifted to leave out the zone's centre, so states at a band's very edge aren't sampled; a negative barrier means that the Fermi level lies in the band, and its size is rough", "VASP supplied the band edges' small steps from the k-mesh to the true extrema, and the spin–orbit shift"], "caution": "Some of these results are doubtful; see the notes after them.", "electron_barrier_eV": 0.36, "hole_barrier_eV": 0.76, "hse06_band_gap_eV": 1.12, "interface_energy_J_per_m2": 1.31, "interface_energy_with_no_reservoir_J_per_m2": 2.76, "values_are": "means over the cells", "cells_without_a_result": 0, "barrier_standard_error_eV": 0.14, "barrier_standard_error_is": "from these cells' scatter", "chemical_potentials_against_the_elements_eV": {"Si": 0.0, "Hf": -1.88, "N": -1.88}, "cells": [{"contact_face": "(111)", "contact_strains_percent": [0.2, -1.8], "area_angstrom2": 104.6, "formula": "Hf60N72Si132", "electron_barrier_eV": 0.1, "hole_barrier_eV": 1.02, "interface_energy_J_per_m2": 1.26, "k_mesh": [6, 2, 1], "largest_force_eV_per_angstrom": 0.06, "relaxation_settled": true, "thickest_mixed_layer_angstrom": 0.0, "contact_atoms": 132, "contact_atoms_over_3.6_angstrom_from_the_semiconductors": 84, "structure_from_the_learned_potential": {"lattice_angstrom": [[0.0, 5.44, 0.0], [-19.232, 0.0, 0.0], [6.387, -1.907, 39.283]], "species": ["N", "N", "N", "N", "N", "N", "N", "N", "N", "N", "N", "N", "Hf", "Hf", "Hf", "Hf", "Hf", "Hf", "Hf", "Hf", "Hf", "Hf", "Hf", "Hf", "N", "N", "N", "N", "N", "N", "N", "N", "N", "N", "N", "N", "Si", "Si", "Si", "Si", "Si", "Si", "Si", "Si", "Si", "Si", "Si", "Si", "Si", "Si", "Si", "Si", "Si", "Si", "Si", "Si", "Si", "Si", "Si", "Si", "Si", "Si", "Si", "Si", "Si", "Si", "Si", "Si", "Si", "Si", "Si", "Si", "Si", "Si", "Si", "Si", "Si", "Si", "Si", "Si", "Si", "Si", "Si", "Si", "Si", "Si", "Si", "Si", "Si", "Si", "Si", "Si", "Si", "Si", "Si", "Si", "Si", "Si", "Si", "Si", "Si", "Si", "Si", "Si", "Si", "Si", "Si", "Si", "Si", "Si", "Si", "Si", "Si", "Si", "Si", "Si", "Si", "Si", "Si", "Si", "Si", "Si", "Si", "Si", "Si", "Si", "Si", "Si", "Si", "Si", "Si", "Si", "Si", "Si", "Si", "Si", "Si", "Si", "Si", "Si", "Si", "Si", "Si", "Si", "Si", "Si", "Si", "Si", "Si", "Si", "Si", "Si", "Si", "Si", "Si", "Si", "Si", "Si", "Si", "Si", "Si", "Si", "Si", "Si", "Si", "Si", "Si", "Si", "N", "N", "N", "N", "N", "N", "N", "N", "N", "N", "N", "N", "Hf", "Hf", "Hf", "Hf", "Hf", "Hf", "Hf", "Hf", "Hf", "Hf", "Hf", "Hf", "N", "N", "N", "N", "N", "N", "N", "N", "N", "N", "N", "N", "Hf", "Hf", "Hf", "Hf", "Hf", "Hf", "Hf", "Hf", "Hf", "Hf", "Hf", "Hf", "N", "N", "N", "N", "N", "N", "N", "N", "N", "N", "N", "N", "Hf", "Hf", "Hf", "Hf", "Hf", "Hf", "Hf", "Hf", "Hf", "Hf", "Hf", "Hf", "N", "N", "N", "N", "N", "N", "N", "N", "N", "N", "N", "N", "Hf", "Hf", "Hf", "Hf", "Hf", "Hf", "Hf", "Hf", "Hf", "Hf", "Hf", "Hf"], "cartesian_positions_angstrom": [[-17.424, 2.92, -15.831], [-19.054, 0.318, -15.827], [-1.456, 2.945, -15.788], [-15.849, 0.234, -15.735], [-14.256, 2.916, -15.684], [-4.61, 2.945, -15.603], [-3.003, 0.29, -15.649], [-11.065, 2.94, -15.583], [-7.833, 2.947, -15.555], [-12.659, 0.256, -15.605], [-9.453, 0.276, -15.54], [-6.21, 0.279, -15.543], [-19.075, 3.896, -14.704], [-15.887, 3.822, -14.462], [-2.965, 3.919, -14.378], [-12.702, 3.856, -14.333], [-9.459, 3.881, -14.286], [-6.195, 3.892, -14.289], [-17.467, 1.047, -14.399], [-14.295, 1.091, -14.271], [-1.339, 1.204, -14.308], [-7.822, 1.151, -14.147], [-4.557, 1.168, -14.176], [-11.088, 1.136, -14.166], [-17.552, 4.642, -13.378], [-18.941, 2.17, -13.372], [-1.317, 4.815, -13.3], [-15.938, 1.96, -13.251], [-14.396, 4.706, -13.175], [-7.818, 4.746, -13.096], [-11.12, 4.734, -13.11], [-4.516, 4.763, -13.128], [-2.872, 2.094, -13.147], [-12.761, 2.028, -13.112], [-9.468, 2.042, -13.073], [-6.16, 2.054, -13.076], [-18.225, 3.4, -12.26], [-0.924, 4.344, -11.634], [-16.314, 2.456, -11.589], [-14.72, 4.136, -11.528], [-2.539, 2.696, -11.506], [-4.303, 4.182, -11.468], [-7.778, 4.164, -11.433], [-11.24, 4.148, -11.449], [-12.972, 2.634, -11.459], [-9.505, 2.653, -11.416], [-6.039, 2.671, -11.422], [-0.134, 0.149, -9.778], [-17.165, 1.218, -9.757], [-15.202, 5.384, -9.607], [-3.968, 0.037, -9.557], [-2.085, 1.426, -9.591], [-13.322, 1.336, -9.548], [-11.438, 5.43, -9.526], [-7.714, 0.01, -9.506], [-5.852, 1.38, -9.504], [-9.579, 1.364, -9.492], [-19.231, 4.124, -7.852], [-17.298, 2.689, -7.844], [-3.89, 4.11, -7.653], [-13.404, 2.701, -7.648], [-15.336, 4.014, -7.71], [-1.958, 2.795, -7.699], [-7.699, 4.082, -7.616], [-11.504, 4.064, -7.63], [-9.597, 2.732, -7.608], [-5.792, 2.75, -7.618], [-13.466, 1.332, -5.75], [-9.614, 1.347, -5.731], [-5.767, 1.358, -5.74], [-1.899, 1.379, -5.795], [-17.314, 1.38, -5.831], [-11.536, 0.005, -5.742], [-7.69, 0.017, -5.732], [-3.836, 0.031, -5.749], [0.015, -0.016, -5.832], [-15.402, -0.016, -5.798], [-11.539, 4.08, -3.846], [-7.693, 4.08, -3.846], [-3.846, 4.08, -3.846], [0.0, 4.08, -3.846], [-15.386, 4.08, -3.846], [-9.616, 2.72, -3.846], [-5.77, 2.72, -3.846], [-1.923, 2.72, -3.846], [-17.309, 2.72, -3.846], [-13.462, 2.72, -3.846], [-9.616, 1.36, -1.923], [-5.77, 1.36, -1.923], [-1.923, 1.36, -1.923], [-17.309, 1.36, -1.923], [-13.462, 1.36, -1.923], [-7.693, 0.0, -1.923], [-3.846, 0.0, -1.923], [-19.232, 0.0, -1.923], [-15.386, 0.0, -1.923], [-11.539, 0.0, -1.923], [-7.693, 4.08, 0.0], [-3.846, 4.08, 0.0], [0.0, 4.08, 0.0], [-15.386, 4.08, 0.0], [-11.539, 4.08, 0.0], [-5.77, 2.72, 0.0], [-1.923, 2.72, 0.0], [-17.309, 2.72, 0.0], [-13.462, 2.72, 0.0], [-9.616, 2.72, 0.0], [-5.77, 1.36, 1.923], [-1.923, 1.36, 1.923], [-17.309, 1.36, 1.923], [-13.462, 1.36, 1.923], [-9.616, 1.36, 1.923], [-3.846, 0.0, 1.923], [-19.232, 0.0, 1.923], [-15.386, 0.0, 1.923], [-11.539, 0.0, 1.923], [-7.693, 0.0, 1.923], [-3.846, 4.08, 3.846], [0.0, 4.08, 3.846], [-15.386, 4.08, 3.846], [-11.539, 4.08, 3.846], [-7.693, 4.08, 3.846], [-1.923, 2.72, 3.846], [-17.309, 2.72, 3.846], [-13.462, 2.72, 3.846], [-9.616, 2.72, 3.846], [-5.77, 2.72, 3.846], [-1.908, 1.376, 5.797], [-17.323, 1.377, 5.833], [-13.473, 1.329, 5.75], [-9.62, 1.343, 5.732], [-5.774, 1.356, 5.742], [0.007, -0.019, 5.83], [-15.41, -0.019, 5.796], [-11.543, 0.001, 5.74], [-7.696, 0.013, 5.732], [-3.844, 0.027, 5.75], [-11.518, 4.051, 7.621], [-7.711, 4.069, 7.611], [-9.609, 2.72, 7.617], [-5.804, 2.737, 7.631], [-15.353, 4.004, 7.701], [-3.904, 4.098, 7.649], [-1.972, 2.786, 7.708], [-13.42, 2.69, 7.654], [-19.243, 4.112, 7.842], [-17.312, 2.676, 7.854], [-7.727, 5.44, 9.493], [-11.456, 5.423, 9.504], [-9.593, 1.352, 9.507], [-3.982, 0.025, 9.548], [-5.866, 1.371, 9.526], [-15.224, 5.375, 9.59], [-13.341, 1.324, 9.558], [-2.102, 1.415, 9.605], [-0.143, 0.141, 9.756], [-17.175, 1.21, 9.778], [-11.263, 4.129, 11.42], [-7.794, 4.148, 11.415], [-4.328, 4.168, 11.46], [-6.061, 2.652, 11.451], [-13.0, 2.621, 11.468], [-9.522, 2.638, 11.434], [-14.764, 4.106, 11.504], [-2.586, 2.66, 11.529], [-0.991, 4.341, 11.588], [-16.38, 2.455, 11.632], [-18.31, 3.4, 12.26], [-11.136, 4.742, 13.078], [-7.83, 4.753, 13.077], [-4.539, 4.768, 13.116], [-14.427, 4.705, 13.147], [-12.781, 2.037, 13.127], [-6.18, 2.065, 13.112], [-9.48, 2.053, 13.097], [-2.906, 2.093, 13.178], [-1.362, 4.836, 13.253], [-15.984, 1.985, 13.3], [-17.589, 4.626, 13.374], [-18.979, 2.157, 13.379], [-12.745, 0.192, 14.174], [-6.214, 0.223, 14.168], [-9.48, 0.209, 14.146], [-15.961, 0.156, 14.307], [-3.007, 0.267, 14.273], [-19.066, 0.311, 14.396], [-11.106, 2.908, 14.292], [-7.842, 2.919, 14.29], [-4.599, 2.943, 14.338], [-14.336, 2.882, 14.381], [-1.414, 2.977, 14.465], [-17.457, 2.901, 14.706], [-11.087, 1.079, 15.543], [-7.844, 1.081, 15.542], [-4.64, 1.101, 15.608], [-9.463, 3.851, 15.558], [-14.294, 1.068, 15.647], [-6.232, 3.858, 15.587], [-12.686, 3.853, 15.604], [-3.042, 3.881, 15.688], [-1.449, 1.122, 15.735], [-15.841, 3.854, 15.788], [-17.477, 1.039, 15.826], [-19.104, 3.877, 15.832], [-3.075, 2.023, 17.026], [-1.482, 4.744, 17.085], [-6.251, 2.015, 16.939], [-4.662, 4.741, 16.979], [-9.452, 2.014, 16.905], [-7.848, 4.734, 16.913], [-12.653, 2.017, 16.946], [-11.053, 4.739, 16.911], [-15.858, 1.991, 17.09], [-14.248, 4.732, 17.002], [-19.11, 2.006, 17.14], [-17.488, 4.716, 17.142], [-1.489, 2.905, 18.385], [-19.113, 0.168, 18.408], [-4.665, 2.91, 18.318], [-3.081, 0.197, 18.358], [-7.842, 2.906, 18.253], [-6.251, 0.192, 18.282], [-11.039, 2.923, 18.24], [-9.436, 0.196, 18.238], [-14.247, 2.92, 18.314], [-12.638, 0.214, 18.268], [-17.489, 2.875, 18.413], [-15.864, 0.173, 18.369], [-4.664, 1.088, 19.662], [-3.075, 3.805, 19.697], [-7.839, 1.087, 19.589], [-6.25, 3.803, 19.625], [-11.033, 1.102, 19.555], [-9.434, 3.809, 19.566], [-14.265, 1.097, 19.61], [-12.644, 3.824, 19.574], [-17.502, 1.068, 19.71], [-15.883, 3.795, 19.674], [-1.48, 1.082, 19.72], [-19.113, 3.789, 19.731], [-3.068, 1.984, 21.032], [-1.474, 4.694, 21.046], [-6.244, 1.98, 20.967], [-4.658, 4.699, 21.003], [-9.421, 1.986, 20.9], [-7.828, 4.693, 20.927], [-12.654, 2.015, 20.87], [-11.029, 4.722, 20.876], [-15.895, 1.971, 20.969], [-14.278, 4.719, 20.914], [-19.103, 1.968, 21.043], [-17.504, 4.677, 21.014], [-6.252, 0.151, 22.308], [-4.663, 2.876, 22.349], [-9.432, 0.147, 22.2], [-7.839, 2.868, 22.259], [-12.658, 0.175, 22.142], [-11.038, 2.885, 22.145], [-15.898, 0.16, 22.283], [-14.288, 2.901, 22.194], [-19.094, 0.153, 22.374], [-17.494, 2.875, 22.339], [-3.065, 0.159, 22.374], [-1.462, 2.878, 22.382]]}, "structure_relaxed_in_r2scan": {"lattice_angstrom": [[0.0, 5.44, 0.0], [-19.232, 0.0, 0.0], [6.396, -1.903, 39.243]], "species": ["N", "N", "N", "N", "N", "N", "N", "N", "N", "N", "N", "N", "Hf", "Hf", "Hf", "Hf", "Hf", "Hf", "Hf", "Hf", "Hf", "Hf", "Hf", "Hf", "N", "N", "N", "N", "N", "N", "N", "N", "N", "N", "N", "N", "Si", "Si", "Si", "Si", "Si", "Si", "Si", "Si", "Si", "Si", "Si", "Si", "Si", "Si", "Si", "Si", "Si", "Si", "Si", "Si", "Si", "Si", "Si", "Si", "Si", "Si", "Si", "Si", "Si", "Si", "Si", "Si", "Si", "Si", "Si", "Si", "Si", "Si", "Si", "Si", "Si", "Si", "Si", "Si", "Si", "Si", "Si", "Si", "Si", "Si", "Si", "Si", "Si", "Si", "Si", "Si", "Si", "Si", "Si", "Si", "Si", "Si", "Si", "Si", "Si", "Si", "Si", "Si", "Si", "Si", "Si", "Si", "Si", "Si", "Si", "Si", "Si", "Si", "Si", "Si", "Si", "Si", "Si", "Si", "Si", "Si", "Si", "Si", "Si", "Si", "Si", "Si", "Si", "Si", "Si", "Si", "Si", "Si", "Si", "Si", "Si", "Si", "Si", "Si", "Si", "Si", "Si", "Si", "Si", "Si", "Si", "Si", "Si", "Si", "Si", "Si", "Si", "Si", "Si", "Si", "Si", "Si", "Si", "Si", "Si", "Si", "Si", "Si", "Si", "Si", "Si", "Si", "N", "N", "N", "N", "N", "N", "N", "N", "N", "N", "N", "N", "Hf", "Hf", "Hf", "Hf", "Hf", "Hf", "Hf", "Hf", "Hf", "Hf", "Hf", "Hf", "N", "N", "N", "N", "N", "N", "N", "N", "N", "N", "N", "N", "Hf", "Hf", "Hf", "Hf", "Hf", "Hf", "Hf", "Hf", "Hf", "Hf", "Hf", "Hf", "N", "N", "N", "N", "N", "N", "N", "N", "N", "N", "N", "N", "Hf", "Hf", "Hf", "Hf", "Hf", "Hf", "Hf", "Hf", "Hf", "Hf", "Hf", "Hf", "N", "N", "N", "N", "N", "N", "N", "N", "N", "N", "N", "N", "Hf", "Hf", "Hf", "Hf", "Hf", "Hf", "Hf", "Hf", "Hf", "Hf", "Hf", "Hf"], "cartesian_positions_angstrom": [[-17.423, 2.919, -15.805], [-19.049, 0.313, -15.795], [-1.465, 2.942, -15.745], [-15.869, 0.226, -15.72], [-14.27, 2.916, -15.665], [-4.608, 2.955, -15.576], [-3.005, 0.286, -15.635], [-11.067, 2.946, -15.569], [-7.846, 2.955, -15.533], [-12.662, 0.252, -15.603], [-9.464, 0.272, -15.534], [-6.214, 0.286, -15.525], [-19.074, 3.891, -14.685], [-15.885, 3.821, -14.445], [-2.967, 3.923, -14.368], [-12.707, 3.866, -14.344], [-9.465, 3.892, -14.284], [-6.203, 3.906, -14.29], [-17.471, 1.042, -14.381], [-14.304, 1.098, -14.289], [-1.334, 1.2, -14.302], [-7.825, 1.159, -14.152], [-4.56, 1.175, -14.179], [-11.102, 1.143, -14.176], [-17.555, 4.64, -13.361], [-18.95, 2.172, -13.353], [-1.322, 4.82, -13.275], [-15.935, 1.956, -13.231], [-14.406, 4.71, -13.162], [-7.824, 4.756, -13.085], [-11.13, 4.741, -13.104], [-4.518, 4.773, -13.113], [-2.874, 2.087, -13.132], [-12.763, 2.021, -13.113], [-9.475, 2.037, -13.075], [-6.167, 2.052, -13.073], [-18.217, 3.394, -12.235], [-0.907, 4.336, -11.613], [-16.32, 2.452, -11.563], [-14.727, 4.119, -11.522], [-2.531, 2.709, -11.5], [-4.301, 4.168, -11.461], [-7.782, 4.144, -11.43], [-11.25, 4.129, -11.451], [-12.982, 2.632, -11.465], [-9.512, 2.653, -11.417], [-6.035, 2.677, -11.421], [-0.141, 0.144, -9.759], [-17.168, 1.205, -9.742], [-15.212, 5.366, -9.602], [-3.964, 0.033, -9.555], [-2.086, 1.432, -9.591], [-13.338, 1.328, -9.555], [-11.452, 5.419, -9.528], [-7.717, 0.001, -9.506], [-5.853, 1.374, -9.507], [-9.588, 1.352, -9.497], [-19.236, 4.113, -7.85], [-17.298, 2.685, -7.845], [-3.896, 4.108, -7.656], [-13.402, 2.692, -7.655], [-15.333, 4.002, -7.71], [-1.965, 2.796, -7.702], [-7.703, 4.075, -7.62], [-11.507, 4.057, -7.635], [-9.6, 2.726, -7.617], [-5.794, 2.747, -7.626], [-13.462, 1.329, -5.752], [-9.614, 1.347, -5.734], [-5.771, 1.36, -5.742], [-1.902, 1.378, -5.798], [-17.317, 1.38, -5.834], [-11.533, -0.001, -5.745], [-7.691, 0.013, -5.735], [-3.841, 0.03, -5.752], [0.015, -0.02, -5.836], [-15.401, -0.019, -5.802], [-11.539, 4.08, -3.846], [-7.693, 4.08, -3.846], [-3.846, 4.08, -3.846], [0.0, 4.08, -3.846], [-15.386, 4.08, -3.846], [-9.616, 2.72, -3.846], [-5.77, 2.72, -3.846], [-1.923, 2.72, -3.846], [-17.309, 2.72, -3.846], [-13.462, 2.72, -3.846], [-9.616, 1.36, -1.923], [-5.77, 1.36, -1.923], [-1.923, 1.36, -1.923], [-17.309, 1.36, -1.923], [-13.462, 1.36, -1.923], [-7.693, 0.0, -1.923], [-3.846, 0.0, -1.923], [-19.232, 0.0, -1.923], [-15.386, 0.0, -1.923], [-11.539, 0.0, -1.923], [-7.693, 4.08, 0.0], [-3.846, 4.08, 0.0], [0.0, 4.08, 0.0], [-15.386, 4.08, 0.0], [-11.539, 4.08, 0.0], [-5.77, 2.72, 0.0], [-1.923, 2.72, 0.0], [-17.309, 2.72, 0.0], [-13.462, 2.72, 0.0], [-9.616, 2.72, 0.0], [-5.77, 1.36, 1.923], [-1.923, 1.36, 1.923], [-17.309, 1.36, 1.923], [-13.462, 1.36, 1.923], [-9.616, 1.36, 1.923], [-3.846, 0.0, 1.923], [-19.232, 0.0, 1.923], [-15.386, 0.0, 1.923], [-11.539, 0.0, 1.923], [-7.693, 0.0, 1.923], [-3.846, 4.08, 3.846], [0.0, 4.08, 3.846], [-15.386, 4.08, 3.846], [-11.539, 4.08, 3.846], [-7.693, 4.08, 3.846], [-1.923, 2.72, 3.846], [-17.309, 2.72, 3.846], [-13.462, 2.72, 3.846], [-9.616, 2.72, 3.846], [-5.77, 2.72, 3.846], [-1.908, 1.379, 5.804], [-17.322, 1.381, 5.838], [-13.467, 1.33, 5.754], [-9.617, 1.347, 5.737], [-5.775, 1.361, 5.747], [0.009, -0.02, 5.835], [-15.405, -0.019, 5.8], [-11.537, -0.002, 5.744], [-7.694, 0.012, 5.736], [-3.846, 0.029, 5.754], [-11.513, 4.053, 7.631], [-7.707, 4.073, 7.621], [-9.604, 2.724, 7.625], [-5.8, 2.741, 7.64], [-15.342, 4.005, 7.707], [-3.905, 4.107, 7.659], [-1.974, 2.796, 7.715], [-13.412, 2.691, 7.66], [-19.242, 4.114, 7.848], [-17.302, 2.686, 7.854], [-7.719, 5.445, 9.503], [-11.454, 5.424, 9.514], [-9.59, 1.358, 9.512], [-3.969, 0.029, 9.562], [-5.855, 1.38, 9.534], [-15.221, 5.367, 9.599], [-13.343, 1.327, 9.562], [-2.095, 1.433, 9.609], [-0.139, 0.153, 9.748], [-17.166, 1.216, 9.766], [-11.27, 4.121, 11.43], [-7.793, 4.145, 11.426], [-4.322, 4.166, 11.474], [-6.055, 2.669, 11.46], [-13.004, 2.629, 11.47], [-9.523, 2.653, 11.438], [-14.774, 4.089, 11.509], [-2.578, 2.679, 11.532], [-0.984, 4.346, 11.573], [-16.398, 2.461, 11.622], [-18.32, 3.403, 12.246], [-11.138, 4.745, 13.083], [-7.83, 4.76, 13.085], [-4.541, 4.776, 13.123], [-14.431, 4.71, 13.141], [-12.788, 2.025, 13.122], [-6.175, 2.057, 13.113], [-9.481, 2.041, 13.094], [-2.899, 2.087, 13.172], [-1.369, 4.842, 13.241], [-15.983, 1.977, 13.285], [-17.587, 4.626, 13.364], [-18.982, 2.158, 13.372], [-12.745, 0.182, 14.189], [-6.203, 0.214, 14.186], [-9.479, 0.198, 14.162], [-15.971, 0.158, 14.313], [-3.0, 0.259, 14.299], [-19.066, 0.315, 14.392], [-11.102, 2.892, 14.299], [-7.84, 2.906, 14.294], [-4.597, 2.931, 14.354], [-14.338, 2.875, 14.378], [-1.42, 2.977, 14.456], [-17.463, 2.907, 14.696], [-11.092, 1.071, 15.535], [-7.841, 1.086, 15.544], [-4.643, 1.105, 15.613], [-9.459, 3.842, 15.543], [-14.3, 1.072, 15.646], [-6.238, 3.851, 15.579], [-12.696, 3.843, 15.587], [-3.035, 3.882, 15.676], [-1.436, 1.131, 15.731], [-15.84, 3.855, 15.756], [-17.488, 1.045, 15.806], [-19.114, 3.878, 15.816], [-3.067, 2.037, 17.005], [-1.474, 4.748, 17.064], [-6.24, 2.021, 16.923], [-4.651, 4.75, 16.956], [-9.461, 2.012, 16.878], [-7.848, 4.738, 16.896], [-12.646, 2.014, 16.923], [-11.054, 4.732, 16.881], [-15.869, 1.995, 17.058], [-14.264, 4.719, 16.973], [-19.1, 2.009, 17.119], [-17.481, 4.73, 17.108], [-1.478, 2.915, 18.39], [-19.108, 0.18, 18.411], [-4.664, 2.919, 18.322], [-3.068, 0.204, 18.36], [-7.839, 2.906, 18.248], [-6.254, 0.195, 18.276], [-11.046, 2.915, 18.248], [-9.437, 0.193, 18.237], [-14.251, 2.916, 18.313], [-12.648, 0.2, 18.26], [-17.492, 2.894, 18.422], [-15.87, 0.177, 18.373], [-4.664, 1.083, 19.641], [-3.075, 3.803, 19.681], [-7.834, 1.091, 19.573], [-6.245, 3.811, 19.613], [-11.03, 1.082, 19.536], [-9.434, 3.794, 19.542], [-14.266, 1.096, 19.589], [-12.643, 3.812, 19.557], [-17.498, 1.082, 19.698], [-15.876, 3.797, 19.665], [-1.475, 1.1, 19.712], [-19.112, 3.812, 19.719], [-3.071, 1.988, 21.006], [-1.472, 4.702, 21.017], [-6.246, 1.975, 20.932], [-4.656, 4.7, 20.978], [-9.432, 1.979, 20.865], [-7.842, 4.69, 20.894], [-12.65, 2.0, 20.832], [-11.033, 4.714, 20.844], [-15.89, 1.978, 20.941], [-14.272, 4.717, 20.882], [-19.095, 1.979, 21.006], [-17.494, 4.694, 20.994], [-6.259, 0.144, 22.298], [-4.67, 2.873, 22.331], [-9.436, 0.147, 22.19], [-7.843, 2.858, 22.249], [-12.66, 0.164, 22.146], [-11.042, 2.885, 22.135], [-15.877, 0.175, 22.281], [-14.272, 2.899, 22.196], [-19.087, 0.162, 22.373], [-17.495, 2.88, 22.331], [-3.061, 0.156, 22.358], [-1.448, 2.882, 22.376]]}}, {"contact_face": "(311)", "contact_strains_percent": [2.5, -3.8], "area_angstrom2": 83.7, "formula": "Hf45N50Si104", "electron_barrier_eV": 0.59, "hole_barrier_eV": 0.53, "interface_energy_J_per_m2": 1.16, "k_mesh": [4, 4, 1], "largest_force_eV_per_angstrom": 0.038, "relaxation_settled": true, "thickest_mixed_layer_angstrom": 0.0, "contact_atoms": 95, "contact_atoms_over_3.6_angstrom_from_the_semiconductors": 55, "structure_from_the_learned_potential": {"lattice_angstrom": [[7.693, 5.44, 0.0], [-7.693, 5.44, 0.0], [1.894, 2.379, 38.438]], "species": ["N", "N", "N", "N", "N", "Hf", "Hf", "Hf", "Hf", "Hf", "N", "N", "N", "N", "N", "Hf", "Hf", "Hf", "N", "Hf", "Hf", "N", "N", "N", "N", "Si", "Si", "Si", "Si", "Si", "Si", "Si", "Si", "Si", "Si", "Si", "Si", "Si", "Si", "Si", "Si", "Si", "Si", "Si", "Si", "Si", "Si", "Si", "Si", "Si", "Si", "Si", "Si", "Si", "Si", "Si", "Si", "Si", "Si", "Si", "Si", "Si", "Si", "Si", "Si", "Si", "Si", "Si", "Si", "Si", "Si", "Si", "Si", "Si", "Si", "Si", "Si", "Si", "Si", "Si", "Si", "Si", "Si", "Si", "Si", "Si", "Si", "Si", "Si", "Si", "Si", "Si", "Si", "Si", "Si", "Si", "Si", "Si", "Si", "Si", "Si", "Si", "Si", "Si", "Si", "Si", "Si", "Si", "Si", "Si", "Si", "Si", "Si", "Si", "Si", "Si", "Si", "Si", "Si", "Si", "Si", "Si", "Si", "Si", "Si", "Si", "Si", "Si", "Si", "N", "N", "N", "N", "Hf", "Hf", "N", "Hf", "Hf", "Hf", "N", "N", "N", "N", "N", "Hf", "Hf", "Hf", "Hf", "Hf", "N", "N", "N", "N", "N", "Hf", "Hf", "Hf", "Hf", "Hf", "N", "N", "N", "N", "N", "Hf", "Hf", "Hf", "Hf", "Hf", "N", "N", "N", "N", "N", "Hf", "Hf", "Hf", "Hf", "Hf", "N", "N", "N", "N", "N", "Hf", "Hf", "Hf", "Hf", "Hf", "N", "N", "N", "N", "N", "Hf", "Hf", "Hf", "Hf", "Hf"], "cartesian_positions_angstrom": [[-1.511, 6.972, -15.85], [1.542, 6.972, -15.85], [0.017, 1.419, -15.7], [4.58, 6.887, -15.7], [-4.548, 6.887, -15.7], [-1.532, 2.912, -15.066], [1.563, 2.913, -15.066], [3.057, 8.38, -14.988], [-3.026, 8.38, -14.989], [0.016, 8.291, -14.856], [-3.016, 4.438, -14.565], [3.047, 4.439, -14.564], [0.016, 4.377, -14.543], [-6.1, 4.477, -14.5], [6.132, 4.477, -14.5], [4.537, 5.866, -13.696], [-4.506, 5.866, -13.694], [0.014, 0.394, -13.656], [0.014, 6.942, -13.365], [-1.484, 5.533, -13.318], [1.518, 5.532, -13.316], [-2.835, 7.249, -13.152], [2.864, 7.247, -13.152], [-1.59, 1.792, -13.115], [1.621, 1.792, -13.116], [-2.19, 8.137, -11.697], [2.221, 8.141, -11.696], [0.017, 9.316, -11.685], [-1.825, 2.733, -11.629], [1.856, 2.734, -11.632], [3.743, 4.27, -11.517], [-3.709, 4.27, -11.517], [0.015, 4.199, -11.377], [0.009, 10.77, -9.748], [5.816, 6.779, -9.676], [-5.796, 6.78, -9.678], [-1.973, 6.845, -9.67], [1.995, 6.847, -9.671], [3.862, 5.453, -9.53], [-3.844, 5.454, -9.532], [0.011, 5.557, -9.519], [-1.892, 2.718, -7.735], [1.907, 2.717, -7.735], [1.928, 8.181, -7.721], [-1.914, 8.18, -7.721], [0.007, 9.541, -7.728], [0.009, 4.115, -7.662], [-3.83, 4.069, -7.656], [3.845, 4.069, -7.655], [1.927, 6.81, -5.787], [-1.919, 6.81, -5.786], [-1.912, 1.366, -5.79], [1.92, 1.366, -5.79], [-3.843, 5.447, -5.757], [0.003, -0.004, -5.783], [0.003, 5.453, -5.745], [3.849, 5.447, -5.757], [-3.846, 4.08, -3.846], [0.0, 9.519, -3.846], [0.0, 4.08, -3.846], [3.846, 4.08, -3.846], [-1.923, 8.159, -3.846], [1.923, 2.72, -3.846], [1.923, 8.159, -3.846], [-1.923, 2.72, -3.846], [-1.923, 6.8, -1.923], [1.923, 1.36, -1.923], [1.923, 6.8, -1.923], [-1.923, 1.36, -1.923], [-7.693, 5.44, -1.923], [3.846, 5.44, -1.923], [-3.846, 5.44, -1.923], [0.0, 5.44, -1.923], [0.0, 9.519, 0.0], [3.846, 4.08, 0.0], [-3.846, 4.08, 0.0], [0.0, 4.08, 0.0], [1.923, 2.72, 0.0], [-1.923, 2.72, 0.0], [-1.923, 8.159, 0.0], [1.923, 8.159, 0.0], [1.923, 1.36, 1.923], [-1.923, 1.36, 1.923], [-1.923, 6.8, 1.923], [1.923, 6.8, 1.923], [3.846, 5.44, 1.923], [0.0, 5.44, 1.923], [-7.693, 5.44, 1.923], [-3.846, 5.44, 1.923], [3.846, 4.08, 3.846], [0.0, 4.08, 3.846], [0.0, 9.519, 3.846], [-3.846, 4.08, 3.846], [-1.923, 2.72, 3.846], [1.923, 8.159, 3.846], [1.923, 2.72, 3.846], [-1.923, 8.159, 3.846], [-1.928, 1.352, 5.756], [1.92, 6.786, 5.743], [1.92, 1.364, 5.783], [-1.925, 6.791, 5.755], [-0.003, 5.428, 5.787], [-3.858, 5.434, 5.789], [3.842, 5.429, 5.786], [0.004, -0.006, 5.788], [-1.94, 2.731, 7.652], [-1.922, 8.171, 7.651], [1.916, 8.126, 7.658], [1.915, 2.7, 7.726], [3.837, 4.06, 7.721], [-0.005, 4.06, 7.723], [0.016, 9.522, 7.733], [-3.876, 4.082, 7.733], [1.914, 6.686, 9.516], [-1.929, 1.348, 9.527], [-1.936, 6.789, 9.526], [3.895, 5.396, 9.67], [-0.068, 5.396, 9.67], [-3.889, 5.462, 9.669], [0.024, 0.023, 9.67], [1.915, 1.468, 9.743], [1.913, 8.048, 11.37], [-2.054, 2.533, 11.512], [-1.813, 7.972, 11.511], [-3.936, 4.069, 11.623], [0.071, 9.509, 11.623], [1.914, 2.919, 11.681], [4.115, 4.098, 11.69], [-0.29, 4.099, 11.692], [-4.175, 5.004, 13.109], [0.306, 10.443, 13.111], [-0.94, 4.99, 13.144], [4.761, 4.99, 13.144], [0.411, 6.708, 13.309], [3.413, 6.705, 13.31], [1.909, 5.296, 13.349], [-5.779, 6.402, 13.653], [-1.26, 0.93, 13.688], [-2.606, 6.368, 13.69], [-4.206, 7.76, 14.492], [0.336, 2.32, 14.492], [1.912, 7.859, 14.537], [-2.749, 2.356, 14.558], [-1.12, 7.798, 14.559], [1.91, 3.949, 14.839], [4.953, 3.854, 14.986], [-1.132, 3.855, 14.986], [-4.236, 3.884, 15.062], [0.363, 9.324, 15.062], [6.476, 5.349, 15.695], [-2.652, 5.348, 15.695], [-5.78, 5.376, 15.696], [3.436, 5.262, 15.842], [0.387, 5.26, 15.843], [-1.135, 6.783, 16.513], [-4.234, 6.806, 16.499], [1.909, 6.771, 16.47], [4.955, 6.784, 16.512], [0.362, 1.366, 16.499], [3.434, 8.293, 17.135], [0.389, 8.294, 17.135], [-1.179, 2.864, 17.12], [1.912, 2.858, 17.112], [-2.691, 8.305, 17.12], [0.377, 4.29, 17.882], [-2.706, 4.334, 17.841], [3.442, 4.291, 17.882], [-1.168, 9.774, 17.842], [-5.783, 4.35, 17.833], [4.976, 5.8, 18.55], [1.911, 5.801, 18.538], [0.368, 0.392, 18.529], [-4.238, 5.832, 18.529], [-1.154, 5.799, 18.551], [1.91, 1.868, 19.218], [-1.174, 1.868, 19.217], [-2.699, 7.308, 19.217], [0.376, 7.307, 19.218], [3.443, 7.307, 19.218], [-1.154, 8.814, 19.883], [3.455, 3.344, 19.904], [1.91, 8.813, 19.896], [-2.717, 3.375, 19.882], [0.367, 3.343, 19.904], [-4.252, 4.885, 20.551], [0.377, 10.325, 20.551], [-1.168, 4.84, 20.594], [1.909, 4.825, 20.602], [4.987, 4.841, 20.594], [0.388, 6.32, 21.299], [-2.692, 6.31, 21.312], [3.433, 6.321, 21.299], [-1.18, 0.871, 21.312], [-5.782, 6.315, 21.322], [-2.739, 2.39, 21.921], [1.909, 7.844, 21.965], [0.36, 2.37, 21.933], [-4.237, 7.81, 21.933], [-1.137, 7.83, 21.921]]}, "structure_relaxed_in_r2scan": {"lattice_angstrom": [[7.693, 5.44, 0.0], [-7.693, 5.44, 0.0], [1.9, 2.295, 38.396]], "species": ["N", "N", "N", "N", "N", "Hf", "Hf", "Hf", "Hf", "Hf", "N", "N", "N", "N", "N", "Hf", "Hf", "Hf", "N", "Hf", "Hf", "N", "N", "N", "N", "Si", "Si", "Si", "Si", "Si", "Si", "Si", "Si", "Si", "Si", "Si", "Si", "Si", "Si", "Si", "Si", "Si", "Si", "Si", "Si", "Si", "Si", "Si", "Si", "Si", "Si", "Si", "Si", "Si", "Si", "Si", "Si", "Si", "Si", "Si", "Si", "Si", "Si", "Si", "Si", "Si", "Si", "Si", "Si", "Si", "Si", "Si", "Si", "Si", "Si", "Si", "Si", "Si", "Si", "Si", "Si", "Si", "Si", "Si", "Si", "Si", "Si", "Si", "Si", "Si", "Si", "Si", "Si", "Si", "Si", "Si", "Si", "Si", "Si", "Si", "Si", "Si", "Si", "Si", "Si", "Si", "Si", "Si", "Si", "Si", "Si", "Si", "Si", "Si", "Si", "Si", "Si", "Si", "Si", "Si", "Si", "Si", "Si", "Si", "Si", "Si", "Si", "Si", "Si", "N", "N", "N", "N", "Hf", "Hf", "N", "Hf", "Hf", "Hf", "N", "N", "N", "N", "N", "Hf", "Hf", "Hf", "Hf", "Hf", "N", "N", "N", "N", "N", "Hf", "Hf", "Hf", "Hf", "Hf", "N", "N", "N", "N", "N", "Hf", "Hf", "Hf", "Hf", "Hf", "N", "N", "N", "N", "N", "Hf", "Hf", "Hf", "Hf", "Hf", "N", "N", "N", "N", "N", "Hf", "Hf", "Hf", "Hf", "Hf", "N", "N", "N", "N", "N", "Hf", "Hf", "Hf", "Hf", "Hf"], "cartesian_positions_angstrom": [[-1.503, 6.997, -15.844], [1.526, 6.998, -15.844], [0.012, 1.428, -15.664], [4.567, 6.893, -15.665], [-4.544, 6.893, -15.665], [-1.54, 2.918, -15.09], [1.563, 2.918, -15.091], [3.05, 8.381, -14.982], [-3.027, 8.381, -14.982], [0.012, 8.259, -14.759], [-3.012, 4.454, -14.534], [3.036, 4.454, -14.534], [0.012, 4.396, -14.486], [-6.104, 4.484, -14.482], [6.127, 4.484, -14.482], [4.528, 5.868, -13.67], [-4.506, 5.868, -13.669], [0.011, 0.407, -13.631], [0.012, 6.899, -13.28], [-1.479, 5.487, -13.257], [1.503, 5.486, -13.256], [-2.812, 7.228, -13.138], [2.834, 7.228, -13.138], [-1.603, 1.788, -13.082], [1.625, 1.788, -13.081], [-2.159, 8.14, -11.702], [2.179, 8.139, -11.703], [0.01, 9.316, -11.677], [-1.849, 2.717, -11.593], [1.869, 2.717, -11.592], [3.751, 4.226, -11.51], [-3.732, 4.226, -11.51], [0.009, 4.13, -11.338], [0.007, 10.779, -9.746], [5.796, 6.766, -9.662], [-5.782, 6.766, -9.661], [-1.963, 6.835, -9.686], [1.978, 6.834, -9.687], [3.842, 5.439, -9.535], [-3.828, 5.44, -9.536], [0.007, 5.532, -9.509], [-1.902, 2.714, -7.726], [1.912, 2.714, -7.725], [1.921, 8.18, -7.733], [-1.91, 8.18, -7.732], [0.005, 9.547, -7.726], [0.005, 4.103, -7.65], [-3.838, 4.066, -7.655], [3.848, 4.065, -7.654], [1.922, 6.811, -5.793], [-1.917, 6.811, -5.793], [-1.916, 1.363, -5.784], [1.921, 1.363, -5.784], [-3.84, 5.446, -5.758], [0.003, -0.002, -5.779], [0.003, 5.45, -5.742], [3.845, 5.446, -5.758], [-3.846, 4.08, -3.846], [0.0, 9.519, -3.846], [0.0, 4.08, -3.846], [3.846, 4.08, -3.846], [-1.923, 8.159, -3.846], [1.923, 2.72, -3.846], [1.923, 8.159, -3.846], [-1.923, 2.72, -3.846], [-1.923, 6.8, -1.923], [1.923, 1.36, -1.923], [1.923, 6.8, -1.923], [-1.923, 1.36, -1.923], [-7.693, 5.44, -1.923], [3.846, 5.44, -1.923], [-3.846, 5.44, -1.923], [0.0, 5.44, -1.923], [0.0, 9.519, 0.0], [3.846, 4.08, 0.0], [-3.846, 4.08, 0.0], [0.0, 4.08, 0.0], [1.923, 2.72, 0.0], [-1.923, 2.72, 0.0], [-1.923, 8.159, 0.0], [1.923, 8.159, 0.0], [1.923, 1.36, 1.923], [-1.923, 1.36, 1.923], [-1.923, 6.8, 1.923], [1.923, 6.8, 1.923], [3.846, 5.44, 1.923], [0.0, 5.44, 1.923], [-7.693, 5.44, 1.923], [-3.846, 5.44, 1.923], [3.846, 4.08, 3.846], [0.0, 4.08, 3.846], [0.0, 9.519, 3.846], [-3.846, 4.08, 3.846], [-1.923, 2.72, 3.846], [1.923, 8.159, 3.846], [1.923, 2.72, 3.846], [-1.923, 8.159, 3.846], [-1.93, 1.358, 5.76], [1.921, 6.793, 5.744], [1.921, 1.366, 5.782], [-1.921, 6.797, 5.76], [0.001, 5.432, 5.793], [-3.853, 5.441, 5.784], [3.84, 5.432, 5.793], [0.002, 0.002, 5.784], [-1.932, 2.741, 7.656], [-1.923, 8.181, 7.656], [1.919, 8.144, 7.652], [1.919, 2.7, 7.728], [3.835, 4.066, 7.734], [0.003, 4.066, 7.735], [0.013, 9.533, 7.728], [-3.868, 4.094, 7.728], [1.917, 6.719, 9.514], [-1.942, 1.371, 9.54], [-1.917, 6.811, 9.539], [3.887, 5.415, 9.688], [-0.053, 5.415, 9.689], [-3.871, 5.485, 9.664], [0.012, 0.045, 9.663], [1.917, 1.471, 9.748], [1.915, 8.124, 11.342], [-2.037, 2.589, 11.514], [-1.826, 8.029, 11.513], [-3.92, 4.099, 11.598], [0.056, 9.539, 11.597], [1.915, 2.938, 11.679], [4.084, 4.116, 11.707], [-0.255, 4.116, 11.707], [-4.165, 5.031, 13.085], [0.298, 10.471, 13.085], [-0.91, 5.031, 13.141], [4.736, 5.03, 13.141], [0.422, 6.772, 13.262], [3.403, 6.771, 13.264], [1.912, 5.359, 13.285], [-5.78, 6.413, 13.636], [-1.262, 0.953, 13.674], [-2.605, 6.393, 13.674], [-4.203, 7.777, 14.487], [0.335, 2.337, 14.486], [1.912, 7.866, 14.491], [-2.756, 2.368, 14.539], [-1.112, 7.808, 14.539], [1.912, 4.002, 14.767], [4.951, 3.881, 14.988], [-1.126, 3.881, 14.988], [-4.229, 3.905, 15.095], [0.361, 9.344, 15.095], [6.468, 5.37, 15.671], [-2.643, 5.369, 15.671], [-5.78, 5.393, 15.67], [3.427, 5.267, 15.849], [0.397, 5.266, 15.849], [-1.148, 6.79, 16.467], [-4.233, 6.782, 16.464], [1.912, 6.787, 16.415], [4.972, 6.79, 16.467], [0.364, 1.343, 16.464], [3.435, 8.248, 17.152], [0.389, 8.248, 17.152], [-1.168, 2.853, 17.126], [1.912, 2.843, 17.141], [-2.701, 8.293, 17.126], [0.369, 4.29, 17.86], [-2.727, 4.34, 17.799], [3.454, 4.29, 17.86], [-1.142, 9.78, 17.799], [-5.781, 4.347, 17.788], [4.97, 5.764, 18.536], [1.912, 5.763, 18.524], [0.377, 0.385, 18.539], [-4.246, 5.825, 18.539], [-1.147, 5.764, 18.536], [1.912, 1.84, 19.2], [-1.194, 1.84, 19.2], [-2.676, 7.279, 19.2], [0.38, 7.28, 19.2], [3.444, 7.28, 19.2], [-1.147, 8.795, 19.866], [3.447, 3.295, 19.862], [1.912, 8.796, 19.877], [-2.722, 3.356, 19.866], [0.377, 3.295, 19.862], [-4.239, 4.829, 20.541], [0.369, 10.269, 20.541], [-1.142, 4.779, 20.603], [1.912, 4.772, 20.613], [4.966, 4.779, 20.603], [0.389, 6.312, 21.248], [-2.701, 6.266, 21.275], [3.434, 6.312, 21.248], [-1.169, 0.826, 21.275], [-5.781, 6.277, 21.26], [-2.722, 2.329, 21.934], [1.912, 7.772, 21.987], [0.364, 2.336, 21.938], [-4.234, 7.776, 21.937], [-1.148, 7.769, 21.934]]}}, {"contact_face": "(111)", "contact_strains_percent": [0.2, -1.8], "area_angstrom2": 104.6, "formula": "Hf60N72Si130", "electron_barrier_eV": 0.37, "hole_barrier_eV": 0.75, "interface_energy_J_per_m2": 1.49, "k_mesh": [4, 2, 1], "largest_force_eV_per_angstrom": 0.064, "relaxation_settled": true, "thickest_mixed_layer_angstrom": 0.0, "contact_atoms": 132, "contact_atoms_over_3.6_angstrom_from_the_semiconductors": 84, "structure_from_the_learned_potential": {"lattice_angstrom": [[-7.693, 5.44, 0.0], [-3.846, -10.879, 0.0], [1.201, -1.01, 39.071]], "species": ["N", "N", "N", "N", "N", "N", "N", "N", "N", "N", "N", "N", "Hf", "Hf", "Hf", "Hf", "Hf", "Hf", "Hf", "Hf", "Hf", "Hf", "Hf", "Hf", "N", "N", "N", "N", "N", "N", "N", "N", "N", "N", "N", "N", "Si", "Si", "Si", "Si", "Si", "Si", "Si", "Si", "Si", "Si", "Si", "Si", "Si", "Si", "Si", "Si", "Si", "Si", "Si", "Si", "Si", "Si", "Si", "Si", "Si", "Si", "Si", "Si", "Si", "Si", "Si", "Si", "Si", "Si", "Si", "Si", "Si", "Si", "Si", "Si", "Si", "Si", "Si", "Si", "Si", "Si", "Si", "Si", "Si", "Si", "Si", "Si", "Si", "Si", "Si", "Si", "Si", "Si", "Si", "Si", "Si", "Si", "Si", "Si", "Si", "Si", "Si", "Si", "Si", "Si", "Si", "Si", "Si", "Si", "Si", "Si", "Si", "Si", "Si", "Si", "Si", "Si", "Si", "Si", "Si", "Si", "Si", "Si", "Si", "Si", "Si", "Si", "Si", "Si", "Si", "Si", "Si", "Si", "Si", "Si", "Si", "Si", "Si", "Si", "Si", "Si", "Si", "Si", "Si", "Si", "Si", "Si", "Si", "Si", "Si", "Si", "Si", "Si", "Si", "Si", "Si", "Si", "Si", "Si", "Si", "Si", "Si", "Si", "Si", "Si", "N", "N", "N", "N", "N", "N", "N", "N", "N", "N", "N", "N", "Hf", "Hf", "Hf", "Hf", "Hf", "Hf", "Hf", "Hf", "Hf", "Hf", "Hf", "Hf", "N", "N", "N", "N", "N", "N", "N", "N", "N", "N", "N", "N", "Hf", "Hf", "Hf", "Hf", "Hf", "Hf", "Hf", "Hf", "Hf", "Hf", "Hf", "Hf", "N", "N", "N", "N", "N", "N", "N", "N", "N", "N", "N", "N", "Hf", "Hf", "Hf", "Hf", "Hf", "Hf", "Hf", "Hf", "Hf", "Hf", "Hf", "Hf", "N", "N", "N", "N", "N", "N", "N", "N", "N", "N", "N", "N", "Hf", "Hf", "Hf", "Hf", "Hf", "Hf", "Hf", "Hf", "Hf", "Hf", "Hf", "Hf"], "cartesian_positions_angstrom": [[-4.453, 2.548, -15.613], [-7.014, 4.395, -15.589], [-1.84, 0.757, -15.575], [-5.42, -6.943, -15.579], [-7.913, -5.132, -15.577], [-4.732, -0.589, -15.565], [-10.504, -3.355, -15.568], [-2.193, -2.406, -15.559], [-7.667, -1.962, -15.548], [-2.515, -5.593, -15.543], [-5.06, -3.784, -15.542], [-7.305, 1.182, -15.535], [-3.607, -7.134, -14.292], [-5.831, -2.105, -14.28], [-9.052, -6.622, -14.272], [-8.065, 2.846, -14.266], [-6.526, -8.487, -14.235], [-3.258, -3.943, -14.186], [-8.436, -0.282, -14.174], [-2.863, -0.686, -14.138], [-8.652, -3.557, -14.131], [-6.077, -5.272, -14.142], [-5.512, 0.954, -14.076], [-3.856, -10.236, -14.095], [-9.743, -5.006, -13.229], [-3.679, 0.926, -13.225], [-3.976, -2.165, -13.223], [-9.479, -1.907, -13.218], [-6.202, 2.686, -13.185], [-7.24, -6.718, -13.186], [-4.756, -8.598, -13.051], [-0.972, -0.908, -13.029], [-6.735, -3.593, -12.978], [-6.683, -0.496, -12.973], [-1.487, -3.974, -12.976], [-4.254, -5.519, -12.978], [-7.513, -7.044, -11.48], [-5.934, 2.992, -11.476], [-3.937, -2.134, -11.469], [-9.513, -1.926, -11.465], [-5.366, -8.152, -11.414], [-8.07, 4.077, -11.392], [-3.941, -6.293, -11.387], [-6.141, -3.022, -11.371], [-1.815, -3.209, -11.378], [-7.307, -1.05, -11.366], [-3.844, -0.144, -9.882], [-9.605, -3.92, -9.881], [-5.659, 1.418, -9.683], [-7.783, -5.475, -9.69], [-1.925, 1.281, -9.634], [-3.826, -10.787, -9.611], [-5.928, -4.155, -9.384], [-7.508, 0.088, -9.388], [-1.84, -4.227, -9.353], [-3.908, -5.289, -9.347], [-9.602, -2.744, -7.781], [-3.845, -1.324, -7.782], [-5.835, -8.183, -7.725], [-7.618, 4.108, -7.715], [-5.72, 2.707, -7.702], [-7.725, -6.769, -7.707], [-1.886, -2.637, -7.662], [-3.873, -6.881, -7.66], [-5.771, -2.688, -7.595], [-7.676, -1.38, -7.599], [-5.748, -4.103, -5.736], [-5.762, 1.355, -5.773], [-1.93, -4.054, -5.77], [-5.78, -9.525, -5.783], [-9.606, -4.063, -5.802], [-3.848, -0.012, -5.799], [-7.692, -5.429, -5.771], [0.017, 0.012, -5.778], [-3.833, -5.464, -5.769], [-7.706, 0.028, -5.736], [-3.846, -1.36, -3.846], [-7.693, -6.8, -3.846], [-7.693, 4.08, -3.846], [-3.846, -6.8, -3.846], [-7.693, -1.36, -3.846], [-5.77, -8.159, -3.846], [-5.77, -2.72, -3.846], [-9.616, -2.72, -3.846], [-1.923, -2.72, -3.846], [-5.77, 2.72, -3.846], [-5.77, -9.519, -1.923], [-5.77, -4.08, -1.923], [-9.616, -4.08, -1.923], [-1.923, -4.08, -1.923], [-5.77, 1.36, -1.923], [-3.846, -5.44, -1.923], [-3.846, 0.0, -1.923], [-7.693, 0.0, -1.923], [0.0, 0.0, -1.923], [-7.693, -5.44, -1.923], [-3.846, -6.8, 0.0], [-3.846, -1.36, 0.0], [-7.693, -1.36, 0.0], [-7.693, 4.08, 0.0], [-7.693, -6.8, 0.0], [-1.923, -2.72, 0.0], [-5.77, -8.159, 0.0], [-5.77, 2.72, 0.0], [-9.616, -2.72, 0.0], [-5.77, -2.72, 0.0], [-1.923, -4.08, 1.923], [-5.77, -9.519, 1.923], [-5.77, 1.36, 1.923], [-9.616, -4.08, 1.923], [-5.77, -4.08, 1.923], [0.0, 0.0, 1.923], [-3.846, -5.44, 1.923], [-7.693, -5.44, 1.923], [-7.693, 0.0, 1.923], [-3.846, 0.0, 1.923], [-7.693, 4.08, 3.846], [-3.846, -6.8, 3.846], [-7.693, -6.8, 3.846], [-7.693, -1.36, 3.846], [-3.846, -1.36, 3.846], [-9.616, -2.72, 3.846], [-1.923, -2.72, 3.846], [-5.77, -2.72, 3.846], [-5.77, 2.72, 3.846], [-5.77, -8.159, 3.846], [-9.618, -4.09, 5.772], [-1.922, -4.067, 5.8], [-5.788, -4.091, 5.779], [-5.756, 1.332, 5.736], [-5.782, -9.496, 5.768], [-7.701, 0.005, 5.773], [-0.021, 0.023, 5.737], [-3.839, -0.027, 5.771], [-7.704, -5.455, 5.8], [-3.836, -5.433, 5.782], [-7.692, 4.048, 7.598], [-5.786, 2.741, 7.599], [-5.743, -8.077, 7.658], [-3.884, -1.442, 7.664], [-7.743, -1.347, 7.703], [-9.584, -2.749, 7.709], [-5.845, -2.747, 7.718], [-3.781, -6.774, 7.726], [-7.707, -6.774, 7.78], [-1.924, -2.754, 7.783], [-1.861, 1.212, 9.348], [-3.928, 0.148, 9.354], [-11.381, -5.364, 9.386], [-5.953, 1.272, 9.389], [-5.79, -4.173, 9.611], [-3.841, -5.358, 9.632], [-7.799, -0.058, 9.682], [-9.523, -4.046, 9.688], [-7.7, -5.601, 9.878], [-1.921, -3.935, 9.88], [-6.158, 2.41, 11.366], [-3.952, -0.872, 11.379], [-7.324, 4.383, 11.373], [-5.673, -8.667, 11.389], [-5.392, -2.722, 11.393], [-4.25, -6.804, 11.416], [-7.795, -7.594, 11.467], [-1.833, -1.948, 11.472], [-7.527, -1.631, 11.475], [-9.797, -2.478, 11.481], [-4.281, -0.109, 12.978], [-5.36, -9.44, 12.98], [-6.779, 1.855, 12.976], [-10.571, -5.929, 12.981], [-4.795, -3.176, 13.031], [-4.856, -6.362, 13.055], [-7.258, -1.328, 13.187], [-10.065, -2.804, 13.188], [-7.826, -7.616, 13.222], [-1.79, -1.918, 13.226], [-2.089, -5.007, 13.227], [-7.565, -4.516, 13.231], [-5.76, -4.726, 14.098], [-7.951, 0.403, 14.079], [-3.538, -9.688, 14.145], [-8.659, -5.964, 14.131], [-2.906, -3.395, 14.139], [-5.026, 1.64, 14.175], [-2.511, -0.14, 14.189], [-3.09, -6.475, 14.239], [-5.398, -1.489, 14.27], [-8.256, -2.898, 14.274], [-7.63, 3.463, 14.288], [-6.01, -7.828, 14.297], [-6.153, 0.176, 15.536], [-0.706, -0.298, 15.544], [-3.251, 1.511, 15.544], [-5.792, 3.318, 15.55], [-3.572, -1.676, 15.558], [-6.802, -6.167, 15.57], [-8.725, 1.946, 15.566], [-9.394, -4.392, 15.577], [-4.193, -8.02, 15.58], [-3.926, -4.84, 15.576], [-6.443, -3.038, 15.589], [-9.004, -1.19, 15.613], [-6.876, 1.816, 16.899], [-1.766, -1.801, 16.901], [-2.072, -4.971, 16.921], [-10.111, -2.728, 16.936], [-10.433, -5.9, 16.902], [-4.315, 0.018, 16.894], [-4.647, -3.16, 16.917], [-4.97, -6.349, 16.925], [-5.296, -9.528, 16.9], [-7.199, -1.336, 16.925], [-7.534, -4.536, 16.924], [-7.855, -7.709, 16.903], [-5.068, 1.672, 18.211], [-7.635, 3.476, 18.21], [-7.95, 0.322, 18.209], [-8.265, -2.846, 18.209], [-8.6, -6.036, 18.205], [-2.505, -0.142, 18.214], [-2.82, -3.307, 18.21], [-3.139, -6.476, 18.212], [-3.465, -9.665, 18.21], [-5.376, -1.492, 18.21], [-5.705, -4.668, 18.205], [-6.027, -7.846, 18.212], [-8.697, 1.986, 19.539], [-3.564, -1.639, 19.538], [-3.891, -4.812, 19.542], [-4.208, -7.986, 19.539], [-0.678, -0.28, 19.534], [-6.13, 0.174, 19.538], [-6.451, -2.999, 19.546], [-6.776, -6.172, 19.537], [-3.246, 1.534, 19.531], [-9.015, -1.187, 19.546], [-9.333, -4.36, 19.54], [-5.811, 3.347, 19.531], [-6.88, 1.839, 20.861], [-1.743, -1.786, 20.861], [-2.059, -4.952, 20.858], [-10.077, -2.687, 20.859], [-10.399, -5.865, 20.867], [-4.306, 0.024, 20.863], [-4.622, -3.129, 20.863], [-4.946, -6.307, 20.862], [-5.271, -9.497, 20.861], [-7.189, -1.327, 20.862], [-7.503, -4.496, 20.867], [-7.839, -7.686, 20.863], [-2.803, -3.291, 22.174], [-5.386, -1.469, 22.178], [-5.675, -4.631, 22.174], [-5.998, -7.804, 22.138], [-2.498, -0.122, 22.154], [-7.946, 0.329, 22.181], [-8.254, -2.822, 22.174], [-8.575, -5.995, 22.151], [-5.063, 1.684, 22.152], [-3.12, -6.444, 22.176], [-3.445, -9.622, 22.152], [-7.614, 3.508, 22.159]]}, "structure_relaxed_in_r2scan": {"lattice_angstrom": [[-7.693, 5.44, 0.0], [-3.846, -10.879, 0.0], [1.208, -1.025, 39.023]], "species": ["N", "N", "N", "N", "N", "N", "N", "N", "N", "N", "N", "N", "Hf", "Hf", "Hf", "Hf", "Hf", "Hf", "Hf", "Hf", "Hf", "Hf", "Hf", "Hf", "N", "N", "N", "N", "N", "N", "N", "N", "N", "N", "N", "N", "Si", "Si", "Si", "Si", "Si", "Si", "Si", "Si", "Si", "Si", "Si", "Si", "Si", "Si", "Si", "Si", "Si", "Si", "Si", "Si", "Si", "Si", "Si", "Si", "Si", "Si", "Si", "Si", "Si", "Si", "Si", "Si", "Si", "Si", "Si", "Si", "Si", "Si", "Si", "Si", "Si", "Si", "Si", "Si", "Si", "Si", "Si", "Si", "Si", "Si", "Si", "Si", "Si", "Si", "Si", "Si", "Si", "Si", "Si", "Si", "Si", "Si", "Si", "Si", "Si", "Si", "Si", "Si", "Si", "Si", "Si", "Si", "Si", "Si", "Si", "Si", "Si", "Si", "Si", "Si", "Si", "Si", "Si", "Si", "Si", "Si", "Si", "Si", "Si", "Si", "Si", "Si", "Si", "Si", "Si", "Si", "Si", "Si", "Si", "Si", "Si", "Si", "Si", "Si", "Si", "Si", "Si", "Si", "Si", "Si", "Si", "Si", "Si", "Si", "Si", "Si", "Si", "Si", "Si", "Si", "Si", "Si", "Si", "Si", "Si", "Si", "Si", "Si", "Si", "Si", "N", "N", "N", "N", "N", "N", "N", "N", "N", "N", "N", "N", "Hf", "Hf", "Hf", "Hf", "Hf", "Hf", "Hf", "Hf", "Hf", "Hf", "Hf", "Hf", "N", "N", "N", "N", "N", "N", "N", "N", "N", "N", "N", "N", "Hf", "Hf", "Hf", "Hf", "Hf", "Hf", "Hf", "Hf", "Hf", "Hf", "Hf", "Hf", "N", "N", "N", "N", "N", "N", "N", "N", "N", "N", "N", "N", "Hf", "Hf", "Hf", "Hf", "Hf", "Hf", "Hf", "Hf", "Hf", "Hf", "Hf", "Hf", "N", "N", "N", "N", "N", "N", "N", "N", "N", "N", "N", "N", "Hf", "Hf", "Hf", "Hf", "Hf", "Hf", "Hf", "Hf", "Hf", "Hf", "Hf", "Hf"], "cartesian_positions_angstrom": [[-4.452, 2.57, -15.595], [-7.011, 4.395, -15.562], [-1.838, 0.762, -15.557], [-5.421, -6.954, -15.561], [-7.928, -5.124, -15.559], [-4.745, -0.588, -15.55], [-10.519, -3.352, -15.555], [-2.2, -2.397, -15.549], [-7.668, -1.98, -15.535], [-2.522, -5.601, -15.527], [-5.084, -3.784, -15.522], [-7.299, 1.179, -15.513], [-3.601, -7.122, -14.312], [-5.823, -2.102, -14.305], [-9.064, -6.627, -14.249], [-8.072, 2.84, -14.296], [-6.534, -8.492, -14.224], [-3.264, -3.939, -14.216], [-8.446, -0.279, -14.198], [-2.883, -0.699, -14.146], [-8.658, -3.551, -14.114], [-6.084, -5.283, -14.149], [-5.519, 0.966, -14.069], [-3.863, -10.239, -14.09], [-9.747, -5.003, -13.22], [-3.678, 0.921, -13.223], [-3.983, -2.176, -13.216], [-9.479, -1.901, -13.217], [-6.218, 2.69, -13.177], [-7.237, -6.727, -13.182], [-4.753, -8.604, -13.057], [-0.988, -0.91, -13.036], [-6.738, -3.602, -12.981], [-6.691, -0.487, -12.973], [-1.492, -3.987, -12.976], [-4.259, -5.52, -12.974], [-7.513, -7.067, -11.47], [-5.932, 2.995, -11.458], [-3.942, -2.128, -11.455], [-9.514, -1.946, -11.452], [-5.36, -8.149, -11.42], [-8.072, 4.074, -11.398], [-3.943, -6.304, -11.388], [-6.142, -3.026, -11.372], [-1.812, -3.198, -11.395], [-7.299, -1.072, -11.377], [-3.85, -0.143, -9.864], [-9.596, -3.934, -9.86], [-5.676, 1.415, -9.668], [-7.771, -5.499, -9.669], [-1.929, 1.287, -9.63], [-3.827, -10.793, -9.616], [-5.92, -4.157, -9.382], [-7.528, 0.071, -9.395], [-1.846, -4.212, -9.36], [-3.904, -5.3, -9.345], [-9.601, -2.756, -7.773], [-3.847, -1.322, -7.776], [-5.835, -8.182, -7.726], [-7.619, 4.104, -7.722], [-5.726, 2.703, -7.69], [-7.728, -6.784, -7.69], [-1.889, -2.632, -7.667], [-3.87, -6.891, -7.664], [-5.769, -2.684, -7.602], [-7.683, -1.389, -7.602], [-5.746, -4.101, -5.741], [-5.768, 1.35, -5.768], [-1.931, -4.053, -5.774], [-5.782, -9.526, -5.784], [-9.606, -4.066, -5.794], [-3.85, -0.014, -5.795], [-7.688, -5.429, -5.769], [0.018, 0.008, -5.782], [-3.832, -5.466, -5.774], [-7.71, 0.024, -5.74], [-3.846, -1.36, -3.846], [-7.693, -6.8, -3.846], [-7.693, 4.08, -3.846], [-3.846, -6.8, -3.846], [-7.693, -1.36, -3.846], [-5.77, -8.159, -3.846], [-5.77, -2.72, -3.846], [-9.616, -2.72, -3.846], [-1.923, -2.72, -3.846], [-5.77, 2.72, -3.846], [-5.77, -9.519, -1.923], [-5.77, -4.08, -1.923], [-9.616, -4.08, -1.923], [-1.923, -4.08, -1.923], [-5.77, 1.36, -1.923], [-3.846, -5.44, -1.923], [-3.846, 0.0, -1.923], [-7.693, 0.0, -1.923], [0.0, 0.0, -1.923], [-7.693, -5.44, -1.923], [-3.846, -6.8, 0.0], [-3.846, -1.36, 0.0], [-7.693, -1.36, 0.0], [-7.693, 4.08, 0.0], [-7.693, -6.8, 0.0], [-1.923, -2.72, 0.0], [-5.77, -8.159, 0.0], [-5.77, 2.72, 0.0], [-9.616, -2.72, 0.0], [-5.77, -2.72, 0.0], [-1.923, -4.08, 1.923], [-5.77, -9.519, 1.923], [-5.77, 1.36, 1.923], [-9.616, -4.08, 1.923], [-5.77, -4.08, 1.923], [0.0, 0.0, 1.923], [-3.846, -5.44, 1.923], [-7.693, -5.44, 1.923], [-7.693, 0.0, 1.923], [-3.846, 0.0, 1.923], [-7.693, 4.08, 3.846], [-3.846, -6.8, 3.846], [-7.693, -6.8, 3.846], [-7.693, -1.36, 3.846], [-3.846, -1.36, 3.846], [-9.616, -2.72, 3.846], [-1.923, -2.72, 3.846], [-5.77, -2.72, 3.846], [-5.77, 2.72, 3.846], [-5.77, -8.159, 3.846], [-9.622, -4.09, 5.77], [-1.918, -4.066, 5.797], [-5.788, -4.089, 5.783], [-5.752, 1.337, 5.741], [-5.784, -9.493, 5.775], [-7.694, 0.009, 5.77], [-0.024, 0.02, 5.744], [-3.838, -0.027, 5.776], [-7.704, -5.454, 5.796], [-3.833, -5.433, 5.786], [-7.694, 4.044, 7.606], [-5.78, 2.748, 7.606], [-5.746, -8.07, 7.668], [-3.881, -1.447, 7.67], [-7.736, -1.344, 7.694], [-9.58, -2.736, 7.694], [-5.843, -2.745, 7.725], [-3.781, -6.778, 7.73], [-7.708, -6.764, 7.776], [-1.923, -2.758, 7.78], [-1.865, 1.221, 9.353], [-3.924, 0.132, 9.367], [-11.389, -5.364, 9.388], [-5.934, 1.29, 9.402], [-5.788, -4.166, 9.622], [-3.84, -5.367, 9.635], [-7.786, -0.056, 9.673], [-9.539, -4.02, 9.675], [-7.714, -5.586, 9.864], [-1.919, -3.937, 9.869], [-6.164, 2.432, 11.386], [-3.958, -0.881, 11.404], [-7.32, 4.387, 11.38], [-5.673, -8.655, 11.396], [-5.39, -2.714, 11.407], [-4.256, -6.809, 11.429], [-7.795, -7.574, 11.461], [-1.827, -1.95, 11.464], [-7.53, -1.635, 11.468], [-9.797, -2.452, 11.48], [-4.278, -0.092, 12.985], [-5.357, -9.438, 12.984], [-6.771, 1.848, 12.983], [-10.572, -5.916, 12.991], [-4.782, -3.169, 13.046], [-4.864, -6.354, 13.067], [-7.245, -1.329, 13.186], [-10.072, -2.792, 13.192], [-7.831, -7.617, 13.226], [-1.788, -1.903, 13.225], [-2.092, -5.0, 13.233], [-7.562, -4.515, 13.23], [-5.753, -4.719, 14.1], [-7.944, 0.395, 14.079], [-3.532, -9.675, 14.159], [-8.652, -5.967, 14.124], [-2.887, -3.38, 14.156], [-5.016, 1.64, 14.208], [-2.506, -0.139, 14.226], [-3.082, -6.466, 14.235], [-5.391, -1.48, 14.306], [-8.245, -2.891, 14.26], [-7.64, 3.464, 14.315], [-6.016, -7.836, 14.322], [-6.164, 0.182, 15.524], [-0.686, -0.294, 15.532], [-3.248, 1.523, 15.537], [-5.795, 3.341, 15.545], [-3.571, -1.682, 15.559], [-6.791, -6.166, 15.565], [-8.718, 1.949, 15.56], [-9.382, -4.394, 15.57], [-4.197, -8.004, 15.571], [-3.932, -4.84, 15.567], [-6.452, -3.034, 15.572], [-9.011, -1.208, 15.605], [-6.871, 1.795, 16.892], [-1.773, -1.801, 16.881], [-2.057, -4.96, 16.907], [-10.112, -2.723, 16.925], [-10.438, -5.907, 16.901], [-4.317, 0.028, 16.874], [-4.642, -3.156, 16.9], [-4.948, -6.352, 16.925], [-5.302, -9.549, 16.876], [-7.191, -1.321, 16.899], [-7.518, -4.529, 16.919], [-7.863, -7.722, 16.892], [-5.063, 1.668, 18.224], [-7.645, 3.469, 18.202], [-7.95, 0.319, 18.222], [-8.268, -2.849, 18.194], [-8.594, -6.039, 18.177], [-2.501, -0.146, 18.237], [-2.82, -3.316, 18.216], [-3.123, -6.474, 18.207], [-3.464, -9.656, 18.203], [-5.373, -1.494, 18.211], [-5.699, -4.667, 18.187], [-6.028, -7.85, 18.207], [-8.69, 1.993, 19.516], [-3.566, -1.656, 19.518], [-3.917, -4.833, 19.499], [-4.205, -7.991, 19.517], [-0.646, -0.27, 19.534], [-6.128, 0.168, 19.517], [-6.463, -3.03, 19.526], [-6.785, -6.156, 19.515], [-3.242, 1.543, 19.531], [-9.013, -1.206, 19.502], [-9.317, -4.386, 19.518], [-5.793, 3.368, 19.507], [-6.882, 1.831, 20.822], [-1.743, -1.786, 20.817], [-2.062, -4.957, 20.797], [-10.074, -2.692, 20.826], [-10.403, -5.876, 20.847], [-4.306, 0.018, 20.811], [-4.612, -3.133, 20.831], [-4.945, -6.326, 20.83], [-5.287, -9.509, 20.827], [-7.193, -1.332, 20.81], [-7.508, -4.503, 20.856], [-7.834, -7.694, 20.84], [-2.79, -3.302, 22.152], [-5.384, -1.458, 22.142], [-5.665, -4.636, 22.133], [-5.99, -7.819, 22.108], [-2.506, -0.144, 22.127], [-7.939, 0.309, 22.159], [-8.24, -2.82, 22.142], [-8.584, -6.013, 22.114], [-5.064, 1.657, 22.135], [-3.107, -6.434, 22.158], [-3.461, -9.63, 22.108], [-7.614, 3.493, 22.133]]}}], "notes_on_the_results": {"notes": ["at electron barriers under 0.11 eV the Fermi level is inside r²SCAN's own conduction band, whose electrons may hold the barrier up", "the search could add or remove atoms at the chemical potentials given, as if from a reservoir, and the interface energy includes what that gained; had the two crystals been their only source, with pure elements left over, the same cells would give 2.76 J/m², or less if those elements reacted in turn"]}, "run_times": ["structure search with the learned potential PET-MAD, 8 runs (95 to 264 atoms): 391 to 1,129 s each on 16 vCPUs (AMD EPYC, Intel Xeon).", "r²SCAN relaxation in our DFT code (264 atoms): 1,236 s on 16 vCPUs (AMD EPYC).", "r²SCAN single point in our DFT code (264 atoms): 1,133 s on 60 vCPUs (AMD EPYC).", "r²SCAN relaxation in our DFT code, 2 runs (199 to 262 atoms): 1,450 to 4,824 s each on 16 vCPUs (AMD EPYC).", "r²SCAN single point in our DFT code, 2 runs (199 to 262 atoms): 409 to 421 s each on 16 vCPUs (AMD EPYC)."]}